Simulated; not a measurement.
{"formula": "Y3FeCo6Ni2", "space_group": "R-3m", "property": "Bader charges", "method": {"name": "r²SCAN, with Bader's analysis of the density", "program": "our DFT code", "known_error": "In our tests on over 100 crystals, our DFT code's and VASP's mean charges of an element differed by 0.01 e in the median, and by about 0.3 e at most, in perchlorates, where our DFT code's match a calculation with all the electrons."}, "notes": ["Sites are numbered by element in the order of the structure's list, and are given only where an element's atoms differ by 0.05 e or more.", "A Bader charge is not an oxidation state: in a salt it's usually smaller, and in an alloy it also counts how the atoms share the space.", "Our own script averages the atoms' charges, and gives any maximum of the density on a bond between two like atoms of a non-metal or metalloid to those atoms.", "Electrons between the atoms, as in an electride, count as an atom's unless the density has a maximum there.", "The remaining notes are on the crystal's structure and ground state.", "r²SCAN puts the magnetic metals Cr, Fe and Co too low in energy beside many of their compounds, so one that has been made can seem unstable, most of all where that element is among its competing phases.", "r²SCAN can give a metal moments that are too large, or that the real one lacks, and can choose the wrong order."], "values": {"mean_charges_e": {"Y": 1.54, "Fe": -0.41, "Co": -0.54, "Ni": -0.49}, "charges_of_unlike_sites_e": {"Y1": 1.68, "Y2": 1.47}, "mean_basin_volumes_Å3": {"Y": 14.4, "Fe": 15.1, "Co": 14.9, "Ni": 13.8}}, "structure": {"cell": {"a": 4.984, "c": 24.441}, "sites": [["Y", "3a", 0, 0, 0], ["Y", "6c", 0, 0, 0.1391], ["Fe", "3b", 0, 0, 0.5], ["Co", "18h", 0.1673, 0.8327, 0.2519], ["Ni", "6c", 0, 0, 0.3325]], "relaxed_in": "r²SCAN", "starting_structure": "a calculated one from the Open Quantum Materials Database"}, "ground_state": {"method": "r²SCAN", "program": "our DFT code", "energy_above_hull_meV_per_atom": 88, "magnetic_order": "ferromagnetic"}, "run_times": {"this_property": ["Our DFT code, r²SCAN single point with Bader charges (12 atoms, 512 k-points, spin-polarised): 40 s on 16 vCPUs (AMD EPYC)."]}}